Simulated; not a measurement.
{"formula": "ZrTiMo", "space_group": "Imma", "property": "orbital make-up of the electronic states", "method": {"name": "r²SCAN, with Löwdin's projections of the states", "program": "our DFT code", "known_error": "In our tests on 61 crystals, our DFT code and VASP agreed within 0.05 eV on a centre and 1 point on a share nine times in ten, but another choice of orbitals often changes a share by 10 to 60% of itself, and typically moves a centre by 0.1 eV, or by 0.3 for an early metal's d and 0.7 for a metal's p."}, "notes": ["Our DFT code projects the states on free atoms' orbitals, made orthogonal by Löwdin's method, and our own script averages over energy, so counts and shares are approximate.", "A shell's centre is the mean energy of the middle 80% of its filled states, over all its element's atoms, and its marks are the means around their 10% and 90% points. Its count includes its share of the bonds, so a formally empty shell has one too.", "Energies are from the Fermi level, and states are counted down to −17 eV. A shell may have gaps between its marks, so its centre is a mean and needn't be a level. Weight in a distant band can pull a mark far out, and the centre too.", "Densities of states are of both spins, and are converged to about 5%, except beside narrow peaks and in dips. Those at the Fermi level are averaged over about 0.1 eV, so beside a steep edge they take in its tail.", "The rest of the states lies in shells that aren't named, such as most elements' outer s, or in no orbital, as between the atoms. Most metals' empty p shells aren't projected on, so their neighbours' counts and shares take in part of that weight."], "structure": {"cell": {"a": 5.158, "b": 5.723, "c": 7.51}, "sites": [["Zr", "4e", 0, 0.25, 0.6231], ["Ti", "4a", 0, 0, 0], ["Mo", "4c", 0.25, 0.25, 0.25]], "relaxed_in": "r²SCAN", "starting_structure": "a calculated one, made by putting other elements into a structure from the Materials Project or the Crystallography Open Database and relaxing it with the learned potential PET-OMat"}, "values": {"filled_shells": {"Zr 4d": {"electrons_per_atom": 3.1, "centre_eV": -1.18, "lower_mark_eV": -2.9, "upper_mark_eV": -0.2}, "Ti 3d": {"electrons_per_atom": 2.8, "centre_eV": -1.19, "lower_mark_eV": -2.9, "upper_mark_eV": -0.2}, "Mo 4d": {"electrons_per_atom": 5.5, "centre_eV": -1.74, "lower_mark_eV": -3.2, "upper_mark_eV": -0.5}}, "states_at_the_fermi_level_per_eV_per_atom": 1.14, "mean_states_per_eV_per_atom_in_ranges_from_the_fermi_level": {"−1.5 to 0 eV": 1.59, "−0.3 to 0 eV": 1.38, "0 to 0.3 eV": 1.05, "0 to 1.5 eV": 0.71}, "shares_at_the_fermi_level_percent": {"Ti 3d": 34, "Zr 4d": 33, "Mo 4d": 17, "the rest": 16}, "states_at_the_fermi_level_per_eV_per_atom_of_its_element": {"Zr 4d": 1.13, "Ti 3d": 1.16, "Mo 4d": 0.58}}, "ground_state": {"method": "r²SCAN", "program": "our DFT code", "energy_above_hull_meV_per_atom": 22, "magnetic_order": "none"}, "notes_on_the_results": {"notes": ["Within 1.5 eV of the Fermi level the density of states, per eV and atom and averaged over about 0.1 eV, is highest (2.10) at −0.55 eV. It stays above half of that from −1.43 to +0.18 eV. Within 1.5 eV of the Fermi level it is lowest (0.47) at +0.85 eV."]}, "run_times": {"this_property": ["Our DFT code, r²SCAN single point with density of states (6 atoms, 8×8×8 k-mesh, 16×16×16 k-mesh for the density of states): 19 s on 16 vCPUs (AMD EPYC)."]}}